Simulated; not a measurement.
{"material": "amorphous Sb₂₂Si₈Te₄₆.₉Se₂₃.₁", "family": "chalcogenide glasses", "design": {"Ge": 0, "As": 0, "Sb": 22, "Si": 8, "Ga": 0, "chalcogens": {"Te": 67, "Se": 33}}, "nominal_atomic_percent": {"Sb": 22, "Si": 8, "Te": 46.9, "Se": 23.1}, "method": "One small cell of this glass, which a learned potential quenched from the melt. r²SCAN-D3 in the DFT code relaxed the atoms without spin, in a cell whose volume the potential had set, and HSE06 was run on the result. A gap lies between a cell's highest filled and lowest empty levels at Γ. The gap without tail states leaves about four orbitals per hundred atoms out of each band. The formation energy is from the elements' crystals, with no correction. The quench is many orders of magnitude faster than any real melt's, and the glass has no hydrogen or pores, so a deposited film may be denser or lighter. This composition may crystallise or unmix when it is really melted. In tests r²SCAN-D3 lowered the potential's resting cells by 20 to 75 meV/atom, so the potential's structures are approximate. No glass with Sb and without Ge was compared with measurements. In such selenides this potential has given Sb four Se at 2.72 Å, where measured Ge–Ga–Sb–Se glasses have three at 2.58 Å, so this network may be its artefact.", "check_against_measurements": "None of these values has been checked against measurements.", "atoms_in_the_cell": {"Sb": 18, "Se": 19, "Si": 6, "Te": 38}, "shows_crystalline_order": false, "formation_energy_ev_per_atom": -0.093, "r2scan_gap_ev": 0.372, "r2scan_gap_without_tail_states_ev": 1.147, "hse06_gap_ev": 0.592, "hse06_gap_without_tail_states_ev": 1.479, "relaxation": {"converged": true, "steps": 15, "energy_change_ev": -1.979, "largest_force_left_ev_per_angstrom": 0.027}, "structure_from_the_learned_potential": {"cubic_cell_side_angstrom": 14.036, "positions_angstrom": {"Sb": [[4.782, 8.86, 13.831], [10.79, 7.378, 5.823], [13.434, 10.437, 5.906], [1.142, 7.004, 5.073], [0.407, 10.021, 13.325], [5.976, 6.492, 10.653], [6.258, 0.308, 9.132], [3.124, 3.57, 9.277], [9.308, 0.709, 2.638], [3.559, 11.849, 10.754], [6.565, 2.871, 12.932], [7.89, 4.642, 5.291], [10.477, 3.97, 8.48], [10.721, 11.139, 13.016], [1.68, 1.311, 0.754], [6.648, 12.691, 0.579], [11.663, 3.259, 4.811], [7.949, 10.715, 8.815]], "Se": [[11.409, 5.274, 11.723], [8.108, 3.641, 10.895], [1.72, 3.93, 0.659], [3.794, 3.764, 4.047], [10.433, 10.67, 1.598], [4.315, 1.178, 1.152], [12.201, 2.702, 0.524], [8.287, 7.344, 11.624], [12.111, 8.999, 12.646], [5.013, 6.321, 6.324], [0.036, 4.02, 3.777], [1.988, 2.635, 7.104], [4.571, 0.538, 5.011], [12.622, 6.136, 1.15], [4.955, 1.482, 11.449], [4.95, 8.862, 11.225], [12.454, 4.624, 6.889], [9.091, 4.886, 0.319], [10.118, 5.135, 3.809]], "Si": [[11.335, 4.739, 13.935], [3.966, 2.537, 5.985], [4.896, 1.948, 3.216], [4.987, 7.88, 4.701], [9.14, 5.305, 12.084], [13.677, 4.149, 1.541]], "Te": [[3.958, 11.441, 2.845], [10.827, 11.827, 9.704], [3.457, 11.411, 13.826], [1.749, 7.416, 13.502], [11.885, 9.089, 7.884], [8.94, 0.259, 13.91], [0.995, 10.308, 10.497], [12.061, 0.152, 6.568], [3.16, 6.333, 8.484], [12.939, 12.923, 13.519], [9.165, 2.278, 6.53], [7.78, 12.841, 7.044], [5.818, 3.141, 7.611], [13.701, 13.05, 10.574], [13.102, 8.397, 3.748], [3.066, 7.561, 3.055], [7.205, 2.843, 2.691], [1.795, 9.139, 6.813], [3.892, 13.165, 8.141], [0.638, 4.114, 10.717], [7.416, 9.999, 0.264], [12.113, 1.809, 10.004], [7.169, 7.369, 3.433], [5.32, 9.53, 8.229], [10.692, 12.076, 5.285], [8.895, 9.209, 4.69], [4.899, 5.208, 12.93], [0.331, 12.968, 7.429], [8.68, 6.331, 7.602], [1.191, 6.856, 10.772], [1.27, 11.987, 3.254], [2.123, 0.3, 11.254], [5.108, 10.311, 5.48], [0.831, 0.727, 3.404], [6.85, 12.172, 11.003], [11.864, 12.545, 2.527], [9.83, 0.301, 10.373], [7.471, 12.766, 3.294]]}}, "structure_relaxed_by_dft": {"cubic_cell_side_angstrom": 14.036, "positions_angstrom": {"Sb": [[5.194, 8.896, 13.824], [10.758, 7.156, 5.652], [13.221, 10.467, 5.927], [1.086, 7.043, 5.306], [0.585, 9.937, 13.404], [5.952, 6.649, 10.48], [6.372, 0.311, 9.193], [3.022, 3.706, 9.226], [9.222, 0.817, 2.813], [3.322, 12.455, 10.872], [6.558, 2.969, 12.822], [7.679, 4.468, 5.429], [10.446, 4.048, 8.358], [10.95, 11.126, 13.173], [1.764, 1.082, 0.832], [7.019, 12.687, 0.334], [11.538, 3.136, 4.717], [8.216, 10.27, 8.844]], "Se": [[11.375, 5.253, 11.74], [8.082, 3.735, 10.834], [1.59, 3.671, 0.538], [3.79, 3.773, 3.968], [10.816, 10.649, 1.824], [4.408, 1.207, 1.101], [11.96, 2.674, 0.682], [8.327, 7.451, 11.52], [12.302, 8.969, 12.663], [4.857, 6.209, 6.322], [0.006, 3.85, 3.775], [1.945, 2.778, 7.024], [4.552, 0.543, 4.993], [12.732, 6.054, 1.034], [5.207, 1.218, 11.44], [4.919, 8.933, 11.225], [12.492, 4.407, 6.79], [9.021, 5.058, 0.261], [9.955, 5.035, 3.834]], "Si": [[11.26, 4.726, 13.97], [3.934, 2.575, 5.937], [4.87, 1.93, 3.2], [4.835, 7.79, 4.699], [9.114, 5.423, 12.022], [13.626, 4.015, 1.57]], "Te": [[4.001, 11.568, 2.806], [10.973, 11.767, 10.022], [3.829, 11.39, 0.019], [1.872, 7.366, 13.25], [11.39, 9.246, 7.726], [9.266, 0.399, 0.019], [1.103, 10.653, 10.624], [11.991, 0.255, 6.875], [3.228, 6.556, 8.534], [13.119, 12.999, 13.668], [9.158, 2.208, 6.628], [7.968, 12.305, 6.91], [5.713, 3.195, 7.595], [13.529, 13.513, 10.563], [13.054, 8.323, 3.834], [2.822, 7.669, 3.154], [7.177, 2.883, 2.793], [1.433, 9.248, 7.064], [4.004, 13.122, 8.204], [0.433, 4.26, 10.422], [7.807, 9.965, 0.242], [11.957, 1.783, 10.443], [6.878, 7.059, 3.289], [5.554, 9.467, 8.129], [10.326, 12.527, 5.49], [8.854, 8.753, 4.226], [4.764, 5.16, 12.619], [0.276, 12.958, 7.433], [8.703, 6.234, 7.636], [1.008, 6.972, 10.617], [1.172, 11.891, 3.04], [1.896, 0.909, 11.199], [5.287, 10.17, 5.446], [0.827, 0.647, 3.477], [7.172, 12.105, 10.895], [12.178, 12.692, 2.424], [9.585, 0.061, 10.638], [7.558, 12.654, 3.168]]}}, "run_times": ["a learned potential's quench at 0.5 K/ps in LAMMPS, 4 melts to a run, 4 runs (399 to 401 atoms): 5,829 to 6,168 s each on 4 vCPUs (AMD EPYC).", "a learned potential's quench of 6 small cells in LAMMPS (81 atoms): 359 s on 4 vCPUs (AMD EPYC).", "r²SCAN-D3 relaxation, 6 runs (80 to 83 atoms): 243 to 746 s each on 16 vCPUs (AMD EPYC, Intel Xeon).", "r²SCAN-D3 single point, 6 runs (80 to 83 atoms): 10 to 30 s each on 16 vCPUs (AMD EPYC, Intel Xeon).", "HSE06 single point, 6 runs (80 to 83 atoms): 42 to 90 s each on 16 vCPUs (AMD EPYC, Intel Xeon)."]}